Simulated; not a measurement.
{"molecule": "Cr(CO)5(N2)", "what": "The cross section and rate for the ionisation of pentacarbonyl(dinitrogen)chromium by electrons, with its polarisability, in the gas", "formula": "C5CrN2O5", "ligands": {"CO": "carbonyl", "N2": "dinitrogen"}, "about": "Each species is calculated as one molecule in vacuum, in its lowest form found. Molecules are chosen to fill series, and some have never been made.", "series": ["The ions of M(CO)5(N2), in the gas", "The ions of Cr(CO)5L (L neutral), in the gas"], "method": {"structure": "The lowest form found of the neutral, a singlet, from starts that the learned potential OrbMol-v2 proposed. It was relaxed in ωB97X-D3(BJ), in PySCF.", "cross_section": "The binary-encounter-Bethe (BEB) model of Kim and Rudd (Phys. Rev. A 50, 3954), a formula with no fitted constant, on the binding and kinetic energies of Hartree–Fock orbitals from PySCF 2.15.1. Those are in def2-TZVP. The level with the largest share (99%) of the orbital that ωB97X-D3(BJ)'s ion lacks is moved to ωB97M-V's vertical ionisation energy, as is any that lies above that, and the others keep Hartree–Fock's energies, which are often too deep. The rates depend strongly on those levels, so they're rougher than the peak. It's the total over all the ions that a collision gives, but leaves out excitation followed by autoionisation. Orbitals of like energies are listed together. Atoms beyond Ne have that basis uncontracted, and SBKJC core potentials, after Huo and Kim (Chem. Phys. Lett. 319, 576). Ionisation from those cores is left out.", "on_G₀W₀'s_levels": "The same sum, on ωB97X-D3(BJ)'s orbitals in that basis, with their binding energies from PySCF's G₀W₀ (density-fitted, by analytic continuation), and with no level moved. Each estimates a band of the photoelectron spectrum, without spin–orbit coupling, though beyond about 20 eV a real band often breaks up into satellites. Levels that DFT puts deeper than 40 eV only keep DFT's energies, and are marked so. A level's make-up is Löwdin's, in the free atoms' orbitals.", "dipole_and_polarisability": "ωB97M-V without its VV10 term, in PySCF, with all electrons in x2c-TZVPPall and diffuse functions. The polarisability is the electronic part alone, from the dipole in small static fields."}, "checks_against_measurements": ["On 1 measured peak cross section of a transition metal's compound, BEB on Hartree–Fock's levels is off by 0.30 Å² (2.0%), but that is too few to judge. BEB on G₀W₀'s levels is off by 9.7%.", "The rates, and the cross sections away from the peak, aren't checked.", "On 23 measured first photoelectron bands of transition metals' compounds (mostly closed shells), G₀W₀ is off by a mean of 0.25 eV (2.6%) and at most 0.7 eV, which passes the limit of 5% that was set beforehand. Their deeper levels aren't checked.", "On 16 measured polarisabilities (of hydrides, halides, three metallocenes and OsO4), ωB97M-V is off by a mean of 0.31 Å³ (3.6%), which passes the limit of 6% that was set beforehand, as do its trends. It had no case like this one, so this counts as unchecked."], "doubts": ["Some of these results are doubtful; see the notes after them."], "vertical_ionisation_energy_eV": {"ωB97M-V": 7.91, "PBE0-D3(BJ)": 8.25, "r²SCAN-D4": 8.52, "B2GP-PLYP-D3(BJ)": 9.05}, "Hartree–Fock_orbitals_[binding_eV,kinetic_eV,electrons]": [[9.0, 86.2, 2], [9.4, 97.2, 4, "moved to the ionisation energy"], [16.2, 54.1, 6], [16.6, 54.5, 2], [17.2, 54.5, 8], [17.5, 52.3, 6], [18.0, 49.7, 6], [18.3, 44.7, 4], [18.6, 54.3, 2], [19.5, 55.1, 2], [21.8, 70.4, 8], [22.4, 63.9, 2], [23.8, 53.3, 2], [41.1, 76.2, 12], [61.1, 83.1, 6], [96.1, 45.8, 2], [309.6, 436.2, 10], [427.9, 602.0, 4], [562.1, 794.4, 10]], "BEB_cross_section_Å²": {"8 eV": 0.0172, "10 eV": 0.506, "12 eV": 1.07, "15 eV": 1.81, "20 eV": 3.92, "30 eV": 9.7, "50 eV": 15.7, "70 eV": 18.0, "100 eV": 18.8, "200 eV": 16.5, "500 eV": 10.5, "1000 eV": 6.6}, "its_peak": {"eV": 100, "Å²": 18.8}, "BEB_rate_coefficient_for_Maxwellian_electrons_m³_per_s": {"kT = 2 eV": {"value": 5.5e-16, "with_the_methods'_highest_and_lowest_ionisation_energies": [3.2e-16, 5.5e-16]}, "kT = 3 eV": {"value": 3.2e-15, "with_the_methods'_highest_and_lowest_ionisation_energies": [2.2e-15, 3.2e-15]}, "kT = 5 eV": {"value": 1.8e-14, "with_the_methods'_highest_and_lowest_ionisation_energies": [1.5e-14, 1.8e-14]}, "kT = 10 eV": {"value": 9.9e-14, "with_the_methods'_highest_and_lowest_ionisation_energies": [9e-14, 9.9e-14]}}, "on_G₀W₀'s_levels": {"G₀W₀_levels_[binding_eV,kinetic_eV,electrons,make-up]": [[7.9, 96.3, 4, "68% Cr 3d"], [8.1, 92.2, 2, "65% Cr 3d, 23% O 2p"], [14.0, 54.8, 4, "36% C 2s, 31% O 2p"], [14.2, 59.4, 2, "30% O 2p, 28% C 2s"], [14.6, 61.5, 2, "32% Cr 3d, 27% C 2s"], [15.5, 56.1, 6, "70% O 2p, 26% C 2p"], [15.7, 58.3, 2, "30% N 2p, 23% O 2p"], [15.9, 54.0, 6, "63% O 2p, 27% C 2p"], [16.2, 51.3, 8, "52% O 2p, 32% C 2p"], [16.8, 58.2, 2, "42% O 2p"], [17.0, 46.5, 4, "79% N 2p"], [18.8, 70.5, 8, "54% O 2p, 20% O 2s"], [19.3, 64.0, 2, "23% N 2s, 21% O 2p"], [20.3, 52.0, 2, "25% N 2p, 24% N 2s"], [34.7, 78.6, 10, "57% O 2s"], [35.0, 71.0, 2, "65% N 2s, 27% N 2p"], [53.0, 82.8, 6, "98% Cr 3p", "DFT's"], [83.0, 45.5, 2, "94% Cr 3s", "DFT's"], [283.1, 435.4, 10, "99% C 1s", "DFT's"], [395.8, 601.2, 4, "100% N 1s", "DFT's"], [525.4, 793.7, 10, "100% O 1s", "DFT's"]], "BEB_cross_section_Å²": {"8 eV": 0.0127, "10 eV": 0.611, "12 eV": 1.21, "15 eV": 2.08, "20 eV": 5.64, "30 eV": 12.5, "50 eV": 19.1, "70 eV": 21.4, "100 eV": 22.0, "200 eV": 19.0, "500 eV": 12.0, "1000 eV": 7.49}, "its_peak": {"eV": 94, "Å²": 22.0}, "BEB_rate_coefficient_for_Maxwellian_electrons_m³_per_s": {"kT = 2 eV": 6.6e-16, "kT = 3 eV": 4e-15, "kT = 5 eV": 2.3e-14, "kT = 10 eV": 1.3e-13}, "agreement": "Its first level, at 7.93 eV, is within 1% of ωB97M-V's vertical ionisation energy. Its peak is 17% above that on Hartree–Fock's levels, and its rate at kT = 3 eV is 25% above theirs."}, "in_ωB97M-V": {"dipole_moment_D": 1.6, "mean_polarisability_Å³": 18.7}, "atoms_in_ωB97X-D3(BJ)_Å": "Cr 0.000 0.000 0.000; C 0.126 1.111 -1.506; O 0.199 1.788 -2.427; C -1.506 -0.871 -0.799; O -2.399 -1.368 -1.307; C -1.172 1.277 0.813; O -1.867 2.061 1.264; C 1.173 -1.251 -0.850; O 1.874 -1.972 -1.390; C 1.510 0.897 0.762; O 2.413 1.454 1.182; N -0.139 -1.195 1.623; N -0.214 -1.843 2.503", "notes_on_the_results": {"doubts": ["ωB97M-V lies 0.35 eV outside the other functionals' range for the vertical ionisation energy, so the main value is unsure. In smaller compounds of transition metals where it did so, CCSD(T) usually lay towards the others."]}, "run_times": ["ωB97X-D3(BJ) relaxations of a neutral species, with its vibrations, and its single points in four functionals and with spin–orbit coupling, and its ions at that structure, its Hartree–Fock orbitals and its dipole in small fields, in PySCF (13 atoms): 1,495 s on 16 vCPUs (AMD EPYC).", "ωB97X-D3(BJ) single points of a neutral and its cation, with the neutral's Hartree–Fock orbitals and G0W0 levels, in PySCF (13 atoms): 400 s on 16 vCPUs (AMD EPYC)."]}